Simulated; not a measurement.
{"formula": "LiPdCl4", "space_group": "P-1", "property": "refractive index and optical absorption", "method": {"name": "r²SCAN+rVV10 by independent particles, moved to HSE06's gap, without excitons, local fields, phonons or spin–orbit coupling", "program": "dft", "known_error": "We have no test on magnets, and in our tests on 54 other crystals with direct gaps over 1.2 eV, it missed the refractive index measured below the gap by 3% on average."}, "notes": ["The onsets share the error of HSE06's gap. In our one test on a magnet of a 4d or 5d metal HSE06's gap was about 2 eV wider than the measured one, and in 44 magnetic insulators of 3d metals it missed by 0.7 eV on average.", "The remaining notes are on the crystal's structure and ground state.", "Without a U, the gap in r²SCAN+rVV10 of a compound with moments on an open d shell can be several times too narrow.", "r²SCAN+rVV10 can choose the wrong magnetic order, or give one to a crystal that really has none."], "caution": "Some of these results are doubtful; see the notes after them.", "values": {"refractive_index_at_long_wavelengths": 2.27, "electronic_permittivity": 5.18, "refractive_index_at_589_nm": 3.2, "refractive_index_at_589_nm_by_polarisation": {"at 27° from c": 2.51, "at 41° from b": 2.67, "at 14° from a": 4.41}, "birefringence_at_long_wavelengths": 0.227, "birefringence_at_589_nm": 1.891, "abbe_number": null, "onset_of_direct_absorption_at_1_per_μm_eV": 1.97, "onset_above_band_gap_eV": 0.04, "onset_of_direct_absorption_at_10_per_μm_eV": 2.07, "direct_absorption_at_589_nm_per_μm": 20, "efficiency_of_an_ideal_solar_cell_0.5_μm_thick_by_direct_absorption_percent": 22.6}, "structure": {"cell": {"a": 3.619, "b": 6.125, "c": 5.963, "alpha": 101.05, "beta": 104.42, "gamma": 91.13}, "sites": [["Li", "1a", 0, 0, 0], ["Pd", "1e", 0.5, 0.5, 0], ["Cl", "2i", 0.1375, 0.387, 0.2424], ["Cl", "2i", 0.3982, 0.1435, 0.7648]], "relaxed_in": "r²SCAN+rVV10", "starting_structure": "a calculated one from the Alexandria database"}, "ground_state": {"method": "r²SCAN+rVV10", "program": "dft", "energy_above_hull_meV_per_atom": 20, "magnetic_order": "antiferromagnetic"}, "notes_on_the_results": {"notes": ["Every transition is moved up by 1.05 eV, which makes the least direct gap 1.96 eV, as in HSE06. The band gap in HSE06 is 1.93 eV, and without phonons nothing is absorbed between the two.", "The transition across r²SCAN+rVV10's least direct gap is forbidden or nearly so: its Kane energy 2|p|²/m is under 0.01 eV. The first transition at that point whose mean Kane energy is 1 eV or more lies 2.62 eV higher.", "Some polarisation reaches 1 per μm at 1.96 eV, and at 2.07 eV all of them do, a spread of 0.11 eV. The first polarisation lies nearly perpendicular to the bc plane and the last at 26° from b, 90° apart.", "Up to 9 eV, the mean ε₂, smoothed by 0.1 eV, has peaks of 3.7 at 2.1 eV, 5.5 at 3.7 eV and 5.6 at 5.0 eV.", "Light of 589 nm lies above the direct gap, so the index there is the real part of a complex one, which we haven't tested and which can change fast with the wavelength. The mean index doesn't rise from 656 nm to 486, where it is 2.68 and 2.43, so it has no Abbe number.", "The mean indices, the absorption, its onsets and the efficiency are from n and k averaged over the three principal polarisations, whose permittivities are the eigenvalues of the complex tensor. The electronic permittivity is the mean of those eigenvalues in the static limit, and so needn't be the mean index squared. At 589 nm the three polarisations have indices of 2.52, 2.67 and 4.41, and coefficients 4πk/λ of 8.2, 3.1 and 49 per μm. The onsets that are given for single polarisations are for linear ones, which needn't be these. Where the polarisations differ much, a real film or powder can be far from their mean, depending on its grains' size and orientation.", "Sunlight (AM1.5G) offers 16.3 mA/cm² above the band gap of 1.93 eV, of which a film 500 nm thick on a mirror, with no reflection at its front, absorbs 15.1. With only the radiative loss of a perfect absorber with that gap, a film's efficiency would be 22.6%. That is as uncertain as the absorption near the edge.", "The shift exceeds the gap that it corrects, so the strength of the absorption near the edge is uncertain. Where that absorption is strong, the index is uncertain too, even at long wavelengths. In a magnet one shift for all transitions is crude, and those within an ion's own shell, which colour many such crystals, are missing. Its magnetic order, with its orbitals, has less symmetry than the given structure, and so adds to any difference between polarisations. Domains, or warmth, would average that part out. Local fields would lower the index and the absorption most for light polarised perpendicular to its layers. In our tests on four layered semiconductors, that index less the one within the layers was 0.2 to 0.6 too high, so a large birefringence may be half the real one, and a small one many times too small or of the wrong sign."]}, "run_times": {"this_property": ["HSE06 single point with band energies (24 atoms, 18 k-points, bands at 11 k-points, spin-polarised): 88 s on 32 vCPUs (Intel Xeon).", "r²SCAN+rVV10 single point with independent-particle optics (24 atoms, 96 k-points, 214 bands, k·p interpolation between the k-points, spin-polarised): 2.2 min on 16 vCPUs (AMD EPYC).", "r²SCAN+rVV10 single point with independent-particle optics (24 atoms, 96 k-points, 1 k-point for the optics, 54 empty bands, spin-polarised): 51 s on 16 vCPUs (AMD EPYC).", "Together these used 95 vCPU-minutes."]}}